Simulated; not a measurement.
{"formula": "Ni2MnTe6", "space_group": "C2/m", "property": "altermagnetism and spin splitting", "method": {"name": "r²SCAN+rVV10", "program": "dft", "known_error": "Its classing of a given order agreed with a second analysis for all 137 antiferromagnets in our tests, so it is as sure as the calculated order and structure."}, "notes": ["These values belong to the calculated collinear order, which may well not be the real one, and another order would have others.", "The values leave out spin–orbit coupling.", "The remaining notes are on the crystal's structure and ground state.", "r²SCAN+rVV10 can give a metal moments that are too large, or that the real one lacks, and can choose the wrong order."], "caution": "The crystal's structure or ground state is in some doubt; see the notes after the results.", "structure": {"cell": {"a": 12.096, "b": 3.794, "c": 10.676, "beta": 114.11}, "sites": [["Ni", "4i", 0.333, 0, 0.6653], ["Mn", "2a", 0, 0, 0], ["Te", "4i", 0.009, 0, 0.257], ["Te", "4i", 0.3213, 0, 0.4214], ["Te", "4i", 0.3268, 0, 0.9042]], "relaxed_in": "r²SCAN+rVV10", "starting_structure": "a calculated one from the Alexandria database"}, "values": {"is_altermagnet": false, "largest_spin_moment_within_a_sphere_μB": 3.63}, "ground_state": {"method": "r²SCAN+rVV10", "program": "dft", "energy_above_hull_meV_per_atom": 37, "magnetic_order": "antiferromagnetic", "kind_of_order_is_decided_in_this_method": false}, "notes_on_the_results": {"notes": ["In the calculated order, spins are parallel out to 3.79 Å, and opposed in all of the Mn–Mn pairs at 6.34 Å and in none at 7.59 Å. The real crystal's pattern can be another.", "It isn't an altermagnet, since a translation takes one spin's atoms to the other's, which makes the two spins' bands the same at every k-point. None of the orders that were searched is one.", "The remaining notes are on the crystal's structure and ground state.", "Started from a learned potential's guess instead, DFT relaxes the crystal into another form, with space group C2/m and 24.02 Å³ per atom, which is 7 meV per atom lower, and which the energy above the hull doesn't count.", "The magnetic order is undecided, since the lowest states are too close to rank with confidence."]}}